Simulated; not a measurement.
{"formula": "Na2YIO6", "space_group": "P2_1/c", "property": "band gap", "method": {"name": "HSE06, without phonons or spin–orbit coupling, but for the values that name the coupling", "program": "dft", "known_error": "In our tests on crystals other than halides to which it gave 4 to 6 eV, HSE06 missed 14 measured band gaps by 0.4 eV on average, nearly always too narrow, and 28 edges of absorption by as much, either way."}, "notes": ["The change that spin–orbit coupling makes to the gap is from HSE06 made self-consistent with it.", "Coordinates of k are in the reciprocal axes of the conventional cell."], "structure": {"cell": {"a": 5.57, "b": 5.678, "c": 9.698, "beta": 124.89}, "sites": [["Na", "4e", 0.258, 0.038, 0.7492], ["Y", "2a", 0, 0, 0], ["I", "2d", 0.5, 0, 0.5], ["O", "4e", 0.1841, 0.0289, 0.2737], ["O", "4e", 0.2718, 0.6852, 0.0436], ["O", "4e", 0.3714, 0.2286, 0.05]], "relaxed_in": "r²SCAN", "starting_structure": "a calculated one from the Alexandria database"}, "values": {"band_gap_eV": 4.67, "gap_type": "direct", "valence_top_at": "Γ", "conduction_bottom_at": "Γ", "least_direct_gap_eV": 4.67, "band_gap_with_spin_orbit_eV": 4.68, "least_direct_gap_with_spin_orbit_eV": 4.68}, "ground_state": {"method": "r²SCAN", "program": "dft", "energy_above_hull_meV_per_atom": 0, "band_gap_eV": 3.48, "band_gap_with_spin_orbit_eV": 3.49, "magnetic_order": "none"}, "notes_on_the_results": {"notes": ["The valence bands are as high at the zone-boundary point k = (0.5, 0, 0), to within 0.01 eV."]}, "run_times": {"this_property": ["HSE06 single point with band energies, 2 runs (20 atoms): 30 s (24 k-points, bands at 4 k-points) and 30 s (18 k-points, bands at 1 k-point) on 16 vCPUs (Intel Xeon).", "HSE06+SOC single point with band energies (20 atoms, 18 k-points, bands at 1 k-point): 2.7 min on 16 vCPUs (Intel Xeon).", "Together these used 59 vCPU-minutes."]}}